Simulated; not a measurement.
{"formula": "La3ScO6", "space_group": "R-3", "property": "lattice thermal conductivity", "of": {"temperature_K": 300}, "method": {"name": "the phonons' Boltzmann equation with three-phonon, four-phonon and isotope scattering, and wave-like tunnelling between branches, on forces from r²SCAN", "program": "The DFT code, phono3py 4.13 and FourPhonon 1.3, with our own scripts for the force constants", "known_error": "In our test of r²SCAN near 300 K on 44 crystals that are bonded in three dimensions, it lay typically 13% above single crystals' measured values and 50% above polycrystals', and one in ten was off by a factor of 2."}, "notes": ["La and Sc are ordered here on sites with like surroundings, over which a real sample may mix them at random. The conductivity is the ordered model's. Scattering by disorder is left out, so the disordered alloy's may be several times lower, above all where it mixes unlike masses.", "The conductivity is a mean over directions, for the perfect lattice as it is at 0 K, whether or not that survives to this temperature.", "The force constants were fitted to the forces in 70 randomly displaced supercells, with Born charges found by perturbation theory with r²SCAN.", "The strongest bonds set the cubic forces' share, which says little of a loosely held atom.", "The carriers' medians are weighted by the heat that each mode carries, and that of the free path needn't be the product of the other two. These medians follow whichever modes still carry the heat, so more scattering can raise them.", "Branches are counted from the lowest at each wavevector.", "The phonons' mesh has 375 wavevectors, and a listed mode's share of the heat is that of all its equivalent wavevectors together. The modes nearest Γ also stand for the longer waves that the mesh misses, so their shares, and those of the lowest frequencies, depend on the mesh.", "Tunnelling between branches is in the conductivity, and is left out of the shares of the heat and of the medians.", "The grains' walls are taken to scatter every phonon. The values by axis within one grain have the bulk crystal's tunnelling.", "Wavevectors q are in the reciprocal axes of the conventional cell.", "The remaining notes are on the crystal's structure and ground state.", "The gap in r²SCAN is typically 20 to 30% too narrow, by our tests."], "caution": "The crystal's structure or ground state is in some doubt; see the notes after the results.", "structure": {"cell": {"a": 10.007, "c": 11.429}, "sites": [["La", "18f", 0.0406, 0.2668, 0.2045], ["Sc", "3a", 0, 0, 0], ["Sc", "3b", 0, 0, 0.5], ["O", "18f", 0.0272, 0.1815, 0.8865], ["O", "18f", 0.0308, 0.2025, 0.4056]], "relaxed_in": "r²SCAN", "starting_structure": "a calculated one from the Materials Project"}, "values": {"conductivity_W_per_m_K": 5.4, "conductivity_by_axis_W_per_m_K": {"a": 5.6, "b": 5.6, "c": 4.9}, "isotopically_pure_conductivity_W_per_m_K": 5.4, "conductivity_in_100_nm_grains_W_per_m_K": 3.2, "conductivity_by_axis_within_one_100_nm_grain_W_per_m_K": {"a": 3.4, "b": 3.4, "c": 2.9}, "frequency_below_which_heat_is_carried_in_100_nm_grains_cm-1": {"50%": 58, "90%": 146}, "percent_of_heat_by_the_lowest_three_branches_in_100_nm_grains": 65, "lattice_thermal_diffusivity_mm2_per_s": 2.5, "isochoric_heat_capacity_MJ_per_m3_K": 2.12, "heat_carriers": {"median_free_path_nm": 68, "median_speed_km_per_s": 2.6, "median_lifetime_ps": 21, "percent_of_heat_capacity_that_carries_half_the_heat": 0.52}, "frequency_below_which_heat_is_carried_cm-1": {"50%": 48, "90%": 121}, "percent_of_heat_by_frequency_cm-1": {"0 to 20": 8, "20 to 40": 26, "40 to 60": 34, "60 to 80": 9, "80 to 100": 8, "100 to 120": 4, "120 to 140": 3, "140 to 160": 2, "over 160": 5}, "percent_of_heat_by_branch": {"1": 26, "2": 31, "3": 22, "4": 3, "5": 3, "6": 2, "7 to 60": 13}, "modes_that_carry_the_most_heat": [{"branch": 3, "at": "q = (1/5, 0, 0)", "equivalent_wavevectors": 6, "frequency_cm-1": 47, "speed_km_per_s": 5.9, "lifetime_ps": 24, "percent_of_heat": 6.8}, {"branch": 2, "at": "q = (1/5, 0, 0)", "equivalent_wavevectors": 6, "frequency_cm-1": 25, "speed_km_per_s": 3.3, "lifetime_ps": 69, "percent_of_heat": 5.9}, {"branch": 3, "at": "q = (0, 1/5, 1/5)", "equivalent_wavevectors": 6, "frequency_cm-1": 56, "speed_km_per_s": 5.6, "lifetime_ps": 21, "percent_of_heat": 4.2}, {"branch": 1, "at": "q = (1/5, 0, 0)", "equivalent_wavevectors": 6, "frequency_cm-1": 19, "speed_km_per_s": 2.5, "lifetime_ps": 78, "percent_of_heat": 3.9}, {"branch": 2, "at": "q = (1/5, 0, 1/5)", "equivalent_wavevectors": 6, "frequency_cm-1": 31, "speed_km_per_s": 3.2, "lifetime_ps": 56, "percent_of_heat": 3.6}, {"branch": 3, "at": "q = (1/5, 0, 1/5)", "equivalent_wavevectors": 6, "frequency_cm-1": 55, "speed_km_per_s": 5.5, "lifetime_ps": 17, "percent_of_heat": 3.3}, {"branch": 1, "at": "q = (1/5, 0, 1/5)", "equivalent_wavevectors": 6, "frequency_cm-1": 25, "speed_km_per_s": 2.6, "lifetime_ps": 71, "percent_of_heat": 3.0}, {"branch": 3, "at": "q = (0, 0, 1/5)", "equivalent_wavevectors": 2, "frequency_cm-1": 31, "speed_km_per_s": 5.1, "lifetime_ps": 45, "percent_of_heat": 2.4}], "heat_capacity_weighted_anharmonic_linewidth_percent_of_frequency": 2.7, "cubic_forces_at_classical_thermal_displacements_percent_of_harmonic": 14, "four_phonon_percent_of_heat_carrying_phonons_scattering": 3, "tunnelling_percent_of_conductivity": 8}, "ground_state": {"method": "r²SCAN", "program": "dft", "energy_above_hull_meV_per_atom": 44, "magnetic_order": "none"}, "notes_on_the_results": {"notes": ["The conductivity would be 3% higher without four-phonon scattering, and unchanged in the relaxation-time approximation.", "Our own correction for the longest sound waves, which phono3py's mesh samples poorly, gives 16% of the conductivity.", "Tunnelling isn't calculated again for the mean values without four-phonon scattering, with one isotope of each element and in grains, but is held at 0.42 W/(m K).", "By the fitted force constants, the lowest optical mode at Γ is 78 cm⁻¹, with 85% of its kinetic energy on La and 10% on O; and the lowest mode of the waves that double the cell, at q = (1/2, 0, 1/2), is 57 cm⁻¹, with 82% of its kinetic energy on La and 12% on O.", "A separate calculation of its harmonic spectrum, by frozen waves, found no imaginary mode at its own wavevectors.", "The remaining notes are on the crystal's structure and ground state.", "Learned potentials relaxed some other structures of this formula and put them higher, and DFT didn't calculate them, so one may still be lower."]}, "run_times": {"this_property": ["Drawing of randomly displaced supercells: 3 s on 4 vCPUs (AMD EPYC).", "r²SCAN single point, 62 runs: from 14 s (100 atoms, 2 k-points) to 45 s (100 atoms, 2×2×2 k-mesh) on 16 vCPUs, summing to 23 min.", "r²SCAN single point, 12 runs (60 atoms, 4 k-points): 20 to 27 s each on 4 vCPUs (AMD EPYC), summing to 4.8 min.", "r²SCAN DFPT permittivity and Born charges with their ground state (20 atoms, 32 k-points, further k-points of its own for the field's response): 10 s on 16 vCPUs (AMD EPYC).", "phono3py and FourPhonon, phonon Boltzmann transport with three-phonon scattering and randomly sampled four-phonon processes, after a fit of force constants to given forces (20 atoms, 375 three-phonon q-points): 4.0 min on 16 vCPUs (Intel Xeon).", "Together these used 7.4 vCPU-hours."]}}